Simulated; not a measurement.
{"formula": "Ca2AuP", "space_group": "R-3m", "property": "spin–orbit splittings at the band edges", "method": {"name": "r²SCAN with spin–orbit coupling", "program": "dft", "known_error": "In our tests on 11 semiconductors with no atom heavier than tellurium, r²SCAN's split-off energies were typically 5% under the measured ones (in Carrier and Wei, arXiv:cond-mat/0403409), while its gaps are usually too narrow, and its spin splittings have had only one test against measurement (Sakano et al., arXiv:1205.3005)."}, "notes": ["The bands, and so the gap, were made self-consistent with spin–orbit coupling, with no atom moved.", "The crystal has an inversion, which with time reversal keeps every level twofold, so no band's spins are split.", "Coordinates of k are in the reciprocal axes of the conventional cell.", "The remaining notes are on the crystal's structure and ground state.", "With spin–orbit coupling a gap in r²SCAN+rVV10 is usually too narrow, so it needn't be nearer the real one than the gap without."], "caution": "The crystal's structure or ground state is in some doubt; see the notes after the results.", "values": {"r²SCAN_gap_without_the_coupling_eV": 0.4, "r²SCAN_gap_with_the_coupling_eV": 0.28, "valence_top_at": "zone-boundary point k = (0, 0, 1.5)", "conduction_bottom_at": "zone-boundary point k = (0.5, 0, 0.5)", "valence_split_off_energy_eV": 0.11, "valence_spin_splitting_meV": 0, "valence_spin_splitting_coefficient_α_eV_Å": 0, "conduction_spin_splitting_meV": 0, "conduction_spin_splitting_coefficient_α_eV_Å": 0}, "structure": {"cell": {"a": 4.265, "c": 19.898}, "sites": [["Ca", "6c", 0, 0, 0.2374], ["Au", "3a", 0, 0, 0], ["P", "3b", 0, 0, 0.5]], "relaxed_in": "r²SCAN+rVV10", "starting_structure": "a calculated one from the Alexandria database"}, "ground_state": {"method": "r²SCAN+rVV10", "program": "dft", "energy_above_hull_meV_per_atom": 109, "magnetic_order": "none"}, "notes_on_the_results": {"notes": ["Without the coupling, the valence edge at the zone-boundary point k = (0, 0, 1.5) has three levels within 5.7 meV. With it, the second pair of levels there lies 22 meV lower than the first, and the third 120 meV lower. That fits one threefold level which the crystal field has split, with a split-off energy of 108 meV, though the levels' orbitals weren't examined.", "Without the coupling, the conduction edge isn't a threefold level that lies clear of the other bands, so it gets no split-off energy.", "The remaining notes are on the crystal's structure and ground state.", "Another structure of this formula, one from Alexandria in space group P2_1/m, lies 84 meV per atom below the crystal.", "In r²SCAN+rVV10, a gap as narrow as this crystal's is often half the real one, or less."]}, "run_times": {"this_property": ["r²SCAN single point, 2 runs (4 atoms): 6 s (108 k-points) and 9 s (392 k-points) on 4 vCPUs.", "r²SCAN single point with band energies, 3 runs (4 atoms, 242 k-points): from 6 s (bands at 34 k-points) to 15 s (bands at 150 k-points) on 4 vCPUs, summing to 27 s.", "r²SCAN+SOC single point with band energies (4 atoms, 196 k-points, with a search for the band edges over many further k-points): 14 s on 16 vCPUs (Intel Xeon).", "Together these used 6.5 vCPU-minutes."]}}